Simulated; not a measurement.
{"formula": "LaPd", "space_group": "Cmcm", "property": "surface energy and work function", "of": {"face": "(1 1 0)", "termination": "La, with Pd at 1.04 Å beneath it as cut"}, "method": {"name": "r²SCAN on a slab", "program": "dft", "known_error": "In our r²SCAN tests, work functions were 0.2 eV too low on average and up to 0.7 (37 faces of 16 crystals), and five elements' mean surface energies within 21% of measurement; compounds' are untested."}, "notes": ["The surface stress is rough: in our test on one face of a metal, it went from 0.8 to 1.9 N/m with the mesh and the thickness.", "The cut breaks 21.9 La–La (3.78 to 3.99 Å) and 21.9 La–Pd (3.10 to 3.17 Å) bonds per nm², for the two new faces together.", "The slab is bare and stoichiometric. A learned potential (PET-OMat) chose its cut and starting positions, from which r²SCAN relaxed it. A reconstruction may have been missed, and no other thickness was tried."], "values": {"surface_energy_J_per_m2": 1.1, "work_function_eV": 2.22, "tensile_surface_stress_averaged_over_directions_N_per_m": 1.2, "outer_atoms_move_out_from_slab_middle_A": {"La": -0.16}}, "structure": {"cell": {"a": 3.97, "b": 11.091, "c": 4.653}, "sites": [["La", "4c", 0, 0.1345, 0.25], ["Pd", "4c", 0, 0.4121, 0.25]], "relaxed_in": "r²SCAN", "starting_structure": "a calculated one from the Materials Project", "slab": {"atoms": 16, "thickness_A": 15.0, "surface_cell": {"a": 4.65, "b": 5.89, "gamma": 90.0}}}, "ground_state": {"method": "r²SCAN", "program": "dft", "energy_above_hull_meV_per_atom": 0, "magnetic_order": "none"}, "notes_on_the_results": {"notes": ["Another cut of this face gives 1.05 J/m²."]}, "run_times": {"this_property": ["The learned potential PET-OMat, first guess at the structure, which DFT may not use (4 atoms): 11 s on 4 vCPUs (AMD EPYC).", "The learned potential PET-OMat, screening and relaxations of candidate slabs, 3 runs (at most 112 atoms): from 24 s (1 face) to 72 s (13 faces) on 16 vCPUs (Intel Xeon), summing to 2.2 min.", "r²SCAN relaxation in a fixed cell, 4 runs (cell with vacuum, 4 steps): from 16 s (12 atoms, 80 k-points) to 31 s (16 atoms, 56 k-points) on 16 vCPUs (AMD EPYC), summing to 92 s.", "r²SCAN single point, 4 runs (cell with vacuum): from 19 s (12 atoms, 168 k-points) to 34 s (16 atoms, 120 k-points) on 16 vCPUs (AMD EPYC), summing to 1.9 min.", "r²SCAN single point, 3 runs (4 atoms): from 26 s (14×14×14 k-mesh) to 48 s (2,016 k-points) on 4 vCPUs (AMD EPYC), summing to 2.0 min.", "Together these used 99 vCPU-minutes.", "These runs were for 4 cuts of its faces together."]}}